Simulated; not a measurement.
{"formula": "SrYAgSe3", "space_group": "Cmcm", "property": "phonon spectrum", "method": {"name": "harmonic phonons by finite displacements in r²SCAN+rVV10", "program": "Our DFT code for the forces and phonopy 4.13 for the interpolation, with our own scripts for the force constants and sums", "known_error": "In our tests of r²SCAN, 11 of 136 crystals with a measured structure had an imaginary mode, and in 7 crystals whose lowest mode was at 20i to 73i cm⁻¹, VASP's lay within 9 cm⁻¹ of it."}, "notes": ["The LO–TO splitting is from Born charges and ε∞ found by perturbation theory in our DFT code with r²SCAN.", "The optical frequencies at Γ are without the shift of the longitudinal modes.", "The zone's boundary is listed only where a wave doubles the cell.", "A negative frequency is an imaginary one.", "Wavevectors q are in the reciprocal axes of the conventional cell. After ≡ comes the shortest equivalent one.", "The remaining notes are on the crystal's structure and ground state.", "r²SCAN+rVV10 puts Cu's and Ag's filled d levels too high, so such a compound's gap is typically 0.6 to 1.1 eV too narrow, and can close."], "caution": "Some of these results are doubtful; see the notes after them.", "structure": {"cell": {"a": 4.163, "b": 13.716, "c": 10.627}, "sites": [["Ag", "4c", 0, 0.4723, 0.25], ["Sr", "4c", 0, 0.7547, 0.25], ["Y", "4a", 0, 0, 0], ["Se", "4c", 0, 0.0892, 0.25], ["Se", "8f", 0, 0.3584, 0.0548]], "relaxed_in": "r²SCAN+rVV10", "starting_structure": "a calculated one, made by putting other elements into a structure from the Materials Project or the Crystallography Open Database and relaxing it with the learned potential PET-OMat"}, "values": {"has_imaginary_modes": null, "highest_frequency_cm-1": 221, "optical_frequencies_at_gamma_cm-1": [43, 50, 56, 60, 63, 66, 79, 82, 84, 89, 92, 99, 107, 116, 117, 125, 129, 131, 136, 140, 143, 149, 161, 162, 169, 169, 173, 174, 185, 186, 188, 192, 196], "highest_longitudinal_frequency_at_gamma_cm-1": 221, "frequencies_at_zone_boundary_cm-1": {"q = (1, 0, 0) ≡ (0, 1, 0)": [-6, 47, 48, 52, 56, 57, 58, 62, 66, 69, 76, 87, 88, 95, 98, 100, 112, 115, 118, 125, 132, 135, 145, 148, 156, 158, 162, 168, 171, 174, 175, 176, 189, 190, 204, 220], "q = (0, 0, 1/2)": [21, 21, 33, 33, 53, 53, 62, 62, 70, 70, 94, 94, 95, 95, 101, 101, 112, 112, 120, 120, 134, 134, 141, 141, 168, 168, 169, 169, 173, 173, 184, 184, 190, 190, 201, 201], "q = (1, 0, 1/2) ≡ (0, 1, 1/2)": [43, 43, 50, 50, 56, 56, 60, 60, 65, 65, 91, 91, 92, 92, 95, 95, 112, 112, 115, 115, 134, 134, 138, 138, 165, 165, 169, 169, 175, 175, 175, 175, 190, 190, 212, 212], "q = (1/2, 1/2, 1/2)": [54, 54, 56, 56, 65, 65, 67, 67, 87, 87, 97, 97, 104, 104, 112, 112, 121, 121, 129, 129, 142, 142, 144, 144, 162, 162, 166, 166, 175, 175, 177, 177, 186, 186, 198, 198], "q = (1/2, 1/2, 0)": [54, 55, 55, 56, 63, 65, 67, 69, 74, 88, 94, 98, 98, 108, 113, 118, 123, 126, 126, 132, 139, 144, 148, 151, 151, 151, 159, 172, 175, 178, 178, 178, 184, 191, 193, 201]}, "dispersion_cm-1": {"(ζ, 0, 0)": {"ζ = 0": [0, 0, 0, 43, 50, 56, 60, 63, 66, 79, 82, 84, 89, 92, 99, 107, 116, 117, 125, 129, 131, 140, 143, 149, 161, 162, 166, 169, 169, 173, 185, 186, 188, 192, 196, 216], "ζ = 1/2": [55, 56, 56, 57, 61, 65, 67, 68, 74, 89, 94, 98, 98, 110, 113, 118, 120, 126, 127, 133, 139, 145, 147, 151, 151, 152, 159, 172, 175, 177, 178, 179, 183, 191, 193, 201], "ζ = 1": [-6, 47, 48, 52, 56, 57, 58, 62, 66, 69, 76, 87, 88, 95, 98, 100, 112, 115, 118, 125, 132, 135, 145, 148, 156, 158, 162, 168, 171, 174, 175, 176, 189, 190, 204, 220]}, "(0, ζ, 0)": {"ζ = 0": [0, 0, 0, 43, 50, 56, 60, 63, 66, 79, 82, 84, 89, 92, 99, 107, 117, 125, 129, 131, 136, 137, 142, 143, 149, 161, 162, 169, 173, 174, 175, 185, 186, 188, 195, 221], "ζ = 1/2": [3, 30, 44, 44, 51, 55, 61, 62, 63, 73, 80, 86, 88, 96, 97, 101, 115, 121, 127, 131, 132, 136, 144, 145, 152, 157, 163, 169, 173, 173, 174, 179, 188, 192, 199, 221], "ζ = 1": [-6, 47, 48, 52, 56, 57, 58, 62, 66, 69, 76, 87, 88, 95, 98, 100, 112, 115, 118, 125, 132, 135, 145, 148, 156, 158, 162, 168, 171, 174, 175, 176, 189, 190, 204, 220]}, "(0, 0, ζ)": {"ζ = 0": [0, 0, 0, 45, 50, 56, 60, 63, 66, 79, 84, 84, 89, 99, 101, 107, 116, 117, 125, 129, 131, 136, 140, 149, 161, 162, 169, 169, 173, 174, 185, 186, 187, 192, 196, 207], "ζ = 1/4*": [7, 17, 29, 38, 45, 61, 62, 63, 63, 75, 87, 89, 90, 97, 100, 109, 115, 118, 121, 123, 132, 135, 138, 146, 164, 165, 169, 169, 173, 173, 184, 185, 188, 192, 197, 205], "ζ = 1/2": [21, 21, 33, 33, 53, 53, 62, 62, 70, 70, 94, 94, 95, 95, 101, 101, 112, 112, 120, 120, 134, 134, 141, 141, 168, 168, 169, 169, 173, 173, 184, 184, 190, 190, 201, 201]}}, "density_of_states": {"bin_width_cm-1": 20, "percent_of_modes": [0, 2, 13, 10, 13, 10, 12, 11, 16, 11, 3, 0], "percent_imaginary": "<0.1"}, "mean_frequency_cm-1": null, "zero_point_energy_meV_per_atom": null, "vibrational_entropy_J_per_K_mol_atoms": null, "isochoric_heat_capacity_J_per_K_mol_atoms": null}, "ground_state": {"method": "r²SCAN+rVV10", "program": "our DFT code", "energy_above_hull_meV_per_atom": 9, "magnetic_order": "none"}, "notes_on_the_results": {"notes": ["The force constants are from frozen waves at 12 distinct wavevectors, on a superlattice that is at least 16 Å across. One more wave was calculated, where the interpolation was imaginary.", "It isn't settled whether any mode is imaginary. The lowest calculated mode is 6i cm⁻¹ at the zone-boundary point q = (1, 0, 0) ≡ (0, 1, 0). That mode's stiffness is within the calculation's noise of zero. It has 43% of its kinetic energy on Se, 26% on Sr, 19% on Y and 12% on Ag, and moves the atoms mostly along c. Sr moves furthest.", "The sums over the modes don't count as values, since they need every mode to be real, which is in doubt. With every imaginary mode taken as a real one of the same size, the sums over the zone give a mean frequency of 122 cm⁻¹, a zero-point energy of 22.6 meV per atom, and at 298 K an entropy of 41.1 and a heat capacity of 24.1 J/(K·mol of atoms).", "The dispersion's lines are in the reciprocal axes of the conventional cell, and run from Γ up to the wave that doubles the primitive cell. A point with * is interpolated, which is least sure for the lowest branches, and can make a real mode imaginary. At ζ = 0 the longitudinal modes have their shift for that direction. Here the interpolation may well make the lowest modes too soft.", "The remaining notes are on the crystal's structure and ground state.", "The crystal lies 9 meV per atom above another structure of this formula, one from Alexandria in space group P2_1/m."]}, "run_times": {"this_property": ["Our DFT code, r²SCAN+rVV10 single point (12 atoms, 96 k-points): 19 s on 4 vCPUs (AMD EPYC).", "Our DFT code, r²SCAN+rVV10 single point, 122 runs: from 13 s (12 atoms, 96 k-points) to 7.4 min (60 atoms, 60 k-points) on 16 vCPUs, summing to 2.2 h.", "Our DFT code, r²SCAN DFPT permittivity and Born charges with their ground state (12 atoms, 81 k-points, further k-points of its own for the field's response): 51 s on 16 vCPUs (AMD EPYC).", "phonopy, phonon spectrum and thermal properties from given force constants (12 atoms): 6 s on 4 vCPUs (Intel Xeon).", "phonopy, phonon density of states from given force constants (12 atoms): 2 s on 4 vCPUs (AMD EPYC).", "phonopy, phonon dispersion from given force constants (12 atoms): 1 s on 4 vCPUs (AMD EPYC).", "Together these used 35 vCPU-hours."]}}